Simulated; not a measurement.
{"formula": "V2FeNi9", "space_group": "P4/mmm", "property": "optical response and colour of a metal", "method": {"name": "r²SCAN", "program": "dft", "known_error": "In our tests on 21 metals, its reflectance near 633 nm missed the measured one by 4 percentage points in the median, but by 19 to 28 in copper, TiN and AuAl₂, and in an earlier test by 38 in VN."}, "notes": ["The spectrum is that of independent particles, without local fields or spin–orbit coupling. The free electrons' damping isn't calculated, but taken as 0.1 eV. The transitions between bands are smeared by 0.1 eV, and their lifetimes, which would smooth peaks and dips, are left out.", "A reflectance is a flat surface's at normal incidence, and the colour is that of its mirror reflection in daylight. They and ε are means over polarisations. The film is free-standing and has that mean ε, and the sunlight is AM1.5G. The sphere is far smaller than the wavelength, and a value for a range is a mean over photon energy.", "These are the figures of the magnetic order that is given, and can change much with that order. The plasma energy and colour can be far off if the moments are false.", "The lowest plasmon is taken as the first energy at which ε₁ rises through zero with an ε₂ under 2, or under 5 if that zero is sharp. The strongest peak of energy loss can lie far higher. Over 8 eV ε₁ often grazes zero, so the plasmon can be many eV wide, and another zero could have counted. Its energy hasn't been tested against measurement.", "The remaining notes are on the crystal's structure and ground state.", "r²SCAN puts the magnetic metals Cr, Fe and Co too low in energy beside many of their compounds, so one that has been made can seem unstable, most of all where that element is among its competing phases.", "r²SCAN can give a metal moments that are too large, or that the real one lacks, and can choose the wrong order."], "caution": "The crystal's structure or ground state is in some doubt; see the notes after the results.", "structure": {"cell": {"a": 3.511, "c": 10.605}, "sites": [["V", "2g", 0, 0, 0.3296], ["Fe", "1a", 0, 0, 0], ["Ni", "1c", 0.5, 0.5, 0], ["Ni", "2e", 0, 0.5, 0.5], ["Ni", "2h", 0.5, 0.5, 0.3349], ["Ni", "4i", 0, 0.5, 0.1678]], "relaxed_in": "r²SCAN", "starting_structure": "a calculated one from the Alexandria database"}, "values": {"unscreened_plasma_energy_of_free_electrons_eV": 2.59, "least_unscreened_plasma_energy_over_polarisations_eV": 2.09, "polarisation_of_plasmon_and_onset": "across c", "lowest_plasmon_eV": 11.94, "interband_onset_eV": null, "reflectance_percent": {"450 nm": 69, "550 nm": 69, "633 nm": 69, "650 nm": 68}, "permittivity_at_633_nm": {"ε1": -7.1, "ε2": 46}, "interband_ε2": {"0.5 eV": 56, "0.75 eV": 53, "1 eV": 57, "1.25 eV": 64, "1.5 eV": 56, "2 eV": 45, "3 eV": 19, "5 eV": 6.3}, "plasmonic_quality_−ε1/ε2_at_633_nm": 0.15, "colour_CIELAB": {"L*": 86, "a*": 0, "b*": 0, "C*": 0}, "sunlight_absorbed_by_an_opaque_piece_percent": 32, "daylight_through_a_10_nm_film_percent": 10, "width_of_hyperbolic_range_eV": 0.0, "absorption_of_a_small_sphere_in_water_um2_per_um3": {"400 to 700 nm": 8.3, "700 to 1350 nm": 2.3}, "mean_interband_ε2_from_800_to_2500_nm": 57}, "ground_state": {"method": "r²SCAN", "program": "dft", "energy_above_hull_meV_per_atom": 44, "magnetic_order": "ferromagnetic", "kind_of_order_is_decided_in_this_method": false}, "notes_on_the_results": {"notes": ["The free electrons' plasma energy is 2.59 eV (2.8 across c and 2.1 along c). The plasmon is given for light polarised across c, where the crystal conducts best. That polarisation's ε₁ first rises through zero at 0.33 eV, but with an ε₂ of 98 that is too damped to count as a plasmon. The lowest zero that is sharp, or has little loss, is the plasmon at 11.94 eV.", "Up to 8 eV, the mean ε₂ of the transitions between bands has a local peak of 65 at 1.3 eV. For light polarised across c, the ε₂ of the transitions between bands is already over 1 at 0.3 eV, the lowest energy that is looked at, so no onset is given. A clear window, in which it stays under 1 just above the plasmon, is looked for only where the plasmon lies under 5 eV.", "The absorption of a small sphere of it in water has no strong, clear peak between 0.5 and 5 eV, but rises to 84 μm² per μm³ by 5 eV. The sphere's plasmon needs ε₁ near −3.5 and a small ε₂.", "From 1.64 eV to 1.85 eV, ε₁ is negative for one polarisation and positive for another. But to count as hyperbolic it has to be larger in size than ε₂ in both, and no such range is 0.05 eV wide. Within that stretch it comes nearest at 1.76 eV, where ε is −3.6 + 49i across c and 4.1 + 53i along c.", "The remaining notes are on the crystal's structure and ground state.", "The magnetic order is undecided, since the lowest states are too close to rank with confidence."]}, "run_times": {"this_property": ["r²SCAN single point with independent-particle optics (12 atoms, 784 k-points, 196-point k-mesh for the optics, 211 bands, k·p interpolation between the k-points, spin-polarised): 82 s on 16 vCPUs (AMD EPYC)."]}}